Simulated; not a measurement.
{"material": "HfO2 with C on 3.12% of the anion sites and compensating vacancies on 3.12% of the O sites, stress-free", "series": ["Fluorite oxides with 2 C on anion sites and 2 anion vacancies, in a cell of 32 formula units, stress-free: the host changes", "HfO2 with n C on anion sites and n anion vacancies, in a cell of 32 formula units, stress-free: the number n changes"], "method": "Plane-wave PAW DFT in our DFT code, with static nuclei, in a neutral periodic cell of 32 formula units, Hf32C2O60. Structures were searched with the learned potential PET-MAD, which also proposed the steps, and relaxed on r²SCAN+rVV10's forces at the k-point (¼, ¼, ¼). Values in r²SCAN, PBEsol and LDA are each relaxed again in that functional, on its own lattice, and HSE06's are single points on the r²SCAN+rVV10 structures. Energies, gaps and charges are taken on four k-points that include Γ, after a search for lower electronic states, which also tries spin in the main method, and in the others if the gap is narrow. A gap is between the last filled and the first empty level there, a defect's included. The smooth cutoff is centred at 570 eV, or 510 eV in HSE06. The cell's edges are free and its angles held, but for the monoclinic phase's own. The polar phase's long axis is a, its polar and spacer layers alternate along b, and its polar axis is c. Space groups are those of the pure oxides. Each phase was tested for a plateau by relaxing its atoms further, towards 0.001 eV/Å, and then its cell if they moved, and any fall of over 0.5 meV per formula unit was kept. Coordinations are Hoppe's effective ones, with their weighted bond lengths. PET-MAD tried each compensating vacancy or guest anion on each site in turn, separately in each stress-free phase. With several such vacancies that reaches only a few of their arrangements, so a phase's lowest one may lie several to tens of meV per formula unit under the one that is given. The search for the tetragonal phase leans against forms in which Hf and Zr lose their eighth bond, and of two searches for a sevenfold phase, one that keeps it whole is preferred to one that half collapses. Two cells' levels are lined up by the mean electrostatic potential at their O atoms. There is no vibrational, surface or interface energy.", "known_errors": ["The checks against measurements give mean differences, for r²SCAN+rVV10 unless another method is named. Our marks were set beforehand. A value's is in brackets, and changes between compositions or stresses have to be within 50% of their size, with 80% going the right way.", "The polar phase's lattice constants, against measured ones of HfO2 with Ce, Y or Zr and of ZrO2: 0.6% off on 16 values (mark 1%). This met our marks.", "The HSE06 gap, against a film of Hf0.5Zr0.5O2: 6% too high on 1 value (mark 10%). This met our marks.", "The tetragonal phase's energy over the monoclinic's at 0 K, against the heats of that change in hot HfO2 and ZrO2: 28% too high on 2 values (mark 30%); the change is 98% off. This missed our marks.", "Whether the dopants with which one lab found a high remanent polarisation (Y, La, Sr, Ba, Nd, Sm and Er) favour polar over monoclinic HfO2, at 6.25%, more than those with a low one (Al, Ga, In, Mg, Co and Ni): 42 of 42 pairs go the right way. This met our marks. The order within either group wasn't tested.", "Which way HfO2's phases move with more Y, Sr, Ba, Mg or Ce, against experiment: 5 of 6 go the right way. This met our marks. The wrong one is Mg's.", "Other dopants weren't checked, nor the effects of vacancies or strain.", "VASP's r²SCAN+rVV10 differs by 6% on 23 energies (of 36 meV per formula unit on average).", "In undoped crystals, on 33 energies (of 47 meV per formula unit on average), the differences from the RPA are 6% for r²SCAN+rVV10, 33% for r²SCAN, 13% for PBEsol, 35% for LDA and 50% for HSE06.", "A doped cell's stress-free phases are searched twice, the second time harder. So a lower form may remain.", "Another quasi-random arrangement of the dopants changed 84 energies between phases by 24% on average, and 28 meV per formula unit at most."], "doubts": ["Some of these results are doubtful; see the notes after them."], "energy_over_the_polar_phase_meV_per_formula_unit": {"monoclinic (P2₁/c)": {"r²SCAN+rVV10": -67.6, "r²SCAN": -90.6, "PBEsol": -78.7, "LDA": -63.4, "HSE06": -97.9, "methods_agree_on_the_sign": "yes"}, "antipolar orthorhombic (Pbca)": {"r²SCAN+rVV10": -41.9, "r²SCAN": -42.7, "PBEsol": -31.4, "LDA": -29.4, "HSE06": -39.0, "methods_agree_on_the_sign": "yes"}, "tetragonal (P4₂/nmc)": {"r²SCAN+rVV10": -15.4, "r²SCAN": -16.2, "PBEsol": -6.7, "LDA": -8.7, "HSE06": -18.0, "methods_agree_on_the_sign": "yes"}, "non-polar orthorhombic (Pbcn)": {"r²SCAN+rVV10": 105.3, "r²SCAN": 56.6, "PBEsol": 99.0, "HSE06": 36.3, "methods_agree_on_the_sign": "yes among these, but there is no value in LDA"}}, "lowest_of_these": {"r²SCAN+rVV10": "monoclinic", "r²SCAN": "monoclinic", "PBEsol": "monoclinic", "LDA": "monoclinic", "HSE06": "monoclinic"}, "changes": {"from": "HfO2, stress-free", "the monoclinic (P2₁/c) phase's energy over the polar phase's, in meV per formula unit": {"r²SCAN+rVV10": -23.4, "r²SCAN": -28.9, "PBEsol": -17.9, "LDA": -13.8, "HSE06": -28.6, "methods_agree_on_the_sign": "yes"}, "the antipolar orthorhombic (Pbca) phase's energy over the polar phase's, in meV per formula unit": {"r²SCAN+rVV10": -22.1, "r²SCAN": -26.7, "PBEsol": -14.7, "LDA": -10.8, "HSE06": -25.6, "methods_agree_on_the_sign": "yes"}, "the tetragonal (P4₂/nmc) phase's energy over the polar phase's, in meV per formula unit": {"r²SCAN+rVV10": -96.7, "r²SCAN": -98.9, "PBEsol": -82.0, "LDA": -77.0, "HSE06": -95.2, "methods_agree_on_the_sign": "yes"}, "the non-polar orthorhombic (Pbcn) phase's energy over the polar phase's, in meV per formula unit": {"r²SCAN+rVV10": 39.4, "r²SCAN": 36.2, "PBEsol": 36.4, "HSE06": 40.4, "methods_agree_on_the_sign": "yes among these, but there is no value in LDA"}, "the polar phase's gap, in eV": {"r²SCAN+rVV10": -3.79, "r²SCAN": -3.76, "PBEsol": -3.5, "LDA": -3.56, "HSE06": -4.42, "methods_agree_on_the_sign": "yes"}, "the polar phase's last filled and first empty levels, in eV": {"HSE06": [3.71, -0.71]}}, "phases": {"polar orthorhombic (Pca2₁)": {"search": "PET-MAD relaxed 259 starts, of which 246 kept this phase, and r²SCAN+rVV10 refined 3.", "r²SCAN+rVV10": {"a_b_c_A": [5.225, 4.987, 5.076], "volume_per_cation_site_A3": 33.07, "by_element": {"Hf": {"coordination": 6.6, "bond_A": 2.133, "bader_charge_e": 2.66}, "O": {"coordination": 3.4, "bond_A": 2.13, "bader_charge_e": -1.37}, "C": {"coordination": 3.4, "bond_A": 2.222, "bader_charge_e": -1.48}}, "mean_anion_shifts_from_fluorite_A": {"tetragonal_along_a": 0.32, "polar_along_c": 0.281, "antipolar_along_c": 0.274}, "rms_shift_from_the_pure_phase_A": 0.17}, "r²SCAN": {"a_b_c_A": [5.24, 5.0, 5.091]}, "PBEsol": {"a_b_c_A": [5.221, 4.987, 5.072]}, "LDA": {"a_b_c_A": [5.176, 4.947, 5.027]}, "gap_eV": {"r²SCAN+rVV10": 1.19, "r²SCAN": 1.22, "PBEsol": 0.88, "LDA": 0.81, "HSE06": 1.72}, "lowest_sites_found": [{"what": "C", "bonded_sites": ["Hf", "Hf", "Hf", "Hf"], "nearest_vacancy_A": 2.8}, {"what": "anion vacancy", "bonded_sites": ["Hf", "Hf", "Hf"], "nearest_vacancy_A": 3.0}, {"what": "C", "bonded_sites": ["Hf", "Hf", "Hf"], "nearest_vacancy_A": 2.7}, {"what": "anion vacancy", "bonded_sites": ["Hf", "Hf", "Hf"], "nearest_vacancy_A": 3.0}]}, "monoclinic (P2₁/c)": {"search": "PET-MAD relaxed 251 starts, of which 251 kept this phase, and r²SCAN+rVV10 refined 7.", "r²SCAN+rVV10": {"a_b_c_A": [5.302, 5.12, 5.175], "angles_deg": [90.0, 90.0, 99.8], "volume_per_cation_site_A3": 34.61, "by_element": {"Hf": {"coordination": 6.5, "bond_A": 2.127, "bader_charge_e": 2.68}, "C": {"coordination": 3.9, "bond_A": 2.116, "bader_charge_e": -1.93}, "O": {"coordination": 3.4, "bond_A": 2.128, "bader_charge_e": -1.36}}}, "r²SCAN": {"a_b_c_A": [5.32, 5.137, 5.182], "angles_deg": [90.0, 90.0, 99.9]}, "PBEsol": {"a_b_c_A": [5.3, 5.121, 5.174], "angles_deg": [90.0, 90.0, 100.0]}, "LDA": {"a_b_c_A": [5.252, 5.077, 5.134], "angles_deg": [90.0, 90.0, 100.1]}, "gap_eV": {"r²SCAN+rVV10": 2.77, "r²SCAN": 2.87, "PBEsol": 2.5, "LDA": 2.4, "HSE06": 3.6}, "last_filled_and_first_empty_levels'_shifts_from_the_polar_phase_eV": {"HSE06": [-2.03, -0.16]}, "lowest_sites_found": [{"what": "C", "bonded_sites": ["Hf", "Hf", "Hf", "Hf"], "nearest_vacancy_A": 3.0}, {"what": "C", "bonded_sites": ["Hf", "Hf", "Hf", "Hf"], "nearest_vacancy_A": 2.5}, {"what": "anion vacancy", "bonded_sites": ["Hf", "Hf", "Hf"], "nearest_vacancy_A": 5.3}, {"what": "anion vacancy", "bonded_sites": ["Hf", "Hf", "Hf"], "nearest_vacancy_A": 5.3}]}, "antipolar orthorhombic (Pbca)": {"search": "PET-MAD relaxed 251 starts, of which 251 kept this phase, and r²SCAN+rVV10 refined 8.", "r²SCAN+rVV10": {"a_b_c_A": [5.199, 5.022, 5.071], "volume_per_cation_site_A3": 33.1, "by_element": {"Hf": {"coordination": 6.7, "bond_A": 2.135, "bader_charge_e": 2.69}, "O": {"coordination": 3.4, "bond_A": 2.133, "bader_charge_e": -1.37}, "C": {"coordination": 3.9, "bond_A": 2.158, "bader_charge_e": -2.0}}}, "r²SCAN": {"a_b_c_A": [5.209, 5.035, 5.086]}, "PBEsol": {"a_b_c_A": [5.196, 5.02, 5.069]}, "LDA": {"a_b_c_A": [5.154, 4.979, 5.025]}, "gap_eV": {"r²SCAN+rVV10": 2.66, "r²SCAN": 2.73, "PBEsol": 2.33, "LDA": 2.26, "HSE06": 3.41}, "last_filled_and_first_empty_levels'_shifts_from_the_polar_phase_eV": {"HSE06": [-1.71, -0.02]}, "lowest_sites_found": [{"what": "C", "bonded_sites": ["Hf", "Hf", "Hf"], "nearest_vacancy_A": 2.7}, {"what": "anion vacancy", "bonded_sites": ["Hf", "Hf", "Hf"], "nearest_vacancy_A": 3.0}, {"what": "C", "bonded_sites": ["Hf", "Hf", "Hf", "Hf"], "nearest_vacancy_A": 2.5}, {"what": "anion vacancy", "bonded_sites": ["Hf", "Hf", "Hf"], "nearest_vacancy_A": 3.0}]}, "tetragonal (P4₂/nmc)": {"search": "PET-MAD relaxed 251 starts, of which 237 kept this phase, and r²SCAN+rVV10 refined 11.", "r²SCAN+rVV10": {"a_b_c_A": [5.066, 5.08, 5.14], "volume_per_cation_site_A3": 33.07, "by_element": {"Hf": {"coordination": 6.6, "bond_A": 2.139, "bader_charge_e": 2.7}, "O": {"coordination": 3.4, "bond_A": 2.138, "bader_charge_e": -1.37}, "C": {"coordination": 4.0, "bond_A": 2.186, "bader_charge_e": -2.08}}, "rms_shift_from_the_pure_phase_A": 0.27, "share_of_Hf_and_Zr_with_eight_bonds_of_those_that_vacancies_allow": 0.5}, "r²SCAN": {"a_b_c_A": [5.077, 5.092, 5.16]}, "PBEsol": {"a_b_c_A": [5.064, 5.078, 5.134]}, "LDA": {"a_b_c_A": [5.023, 5.036, 5.081]}, "gap_eV": {"r²SCAN+rVV10": 2.91, "r²SCAN": 2.94, "PBEsol": 2.53, "LDA": 2.48, "HSE06": 3.68}, "last_filled_and_first_empty_levels'_shifts_from_the_polar_phase_eV": {"HSE06": [-1.69, 0.26]}, "lowest_sites_found": [{"what": "C", "bonded_sites": ["Hf", "Hf", "Hf", "Hf"], "nearest_vacancy_A": 2.6}, {"what": "anion vacancy", "bonded_sites": ["Hf", "Hf", "Hf", "Hf"], "nearest_vacancy_A": 3.2}, {"what": "anion vacancy", "bonded_sites": ["Hf", "Hf", "Hf", "Hf"], "nearest_vacancy_A": 3.2}, {"what": "C", "bonded_sites": ["Hf", "Hf", "Hf", "Hf"], "nearest_vacancy_A": 2.6}]}, "non-polar orthorhombic (Pbcn)": {"search": "PET-MAD relaxed 323 starts, of which 246 kept this phase, and r²SCAN+rVV10 refined 18.", "r²SCAN+rVV10": {"a_b_c_A": [5.661, 4.968, 5.209], "volume_per_cation_site_A3": 36.62, "by_element": {"Hf": {"coordination": 5.7, "bond_A": 2.082, "bader_charge_e": 2.69}, "O": {"coordination": 2.9, "bond_A": 2.082, "bader_charge_e": -1.37}, "C": {"coordination": 4.0, "bond_A": 2.124, "bader_charge_e": -1.97}}}, "r²SCAN": {"a_b_c_A": [5.704, 4.966, 5.235]}, "PBEsol": {"a_b_c_A": [5.673, 4.965, 5.211]}, "gap_eV": {"r²SCAN+rVV10": 2.75, "r²SCAN": 2.9, "PBEsol": 2.64, "HSE06": 3.61}, "last_filled_and_first_empty_levels'_shifts_from_the_polar_phase_eV": {"HSE06": [-2.2, -0.32]}, "lowest_sites_found": [{"what": "C", "bonded_sites": ["Hf", "Hf", "Hf"], "nearest_vacancy_A": 4.8}, {"what": "C", "bonded_sites": ["Hf", "Hf", "Hf"], "nearest_vacancy_A": 4.8}, {"what": "anion vacancy", "bonded_sites": ["Hf", "Hf", "Hf"], "nearest_vacancy_A": 2.6}, {"what": "anion vacancy", "bonded_sites": ["Hf", "Hf", "Hf"], "nearest_vacancy_A": 2.6}]}}, "r²SCAN+rVV10_structure_of_the_polar_phase": {"cell_A": [[10.45, 0.0, 0.0], [0.0, 9.975, 0.0], [0.0, 0.0, 10.151]], "fractional_positions": {"Hf": "0.0176 0.0079 0.9958; 0.0170 0.0035 0.5051; 0.9836 0.2410 0.2520; 0.9838 0.2397 0.7491; 0.0144 0.5067 0.9980; 0.0155 0.5176 0.4986; 0.9990 0.7555 0.2209; 0.9858 0.7399 0.7492; 0.2291 0.0096 0.2435; 0.2349 0.0108 0.7520; 0.2671 0.2434 0.0023; 0.2654 0.2406 0.4989; 0.2262 0.5199 0.2569; 0.2323 0.5054 0.7531; 0.2658 0.7434 0.9992; 0.2722 0.7330 0.5060; 0.5174 0.0097 0.0004; 0.5174 0.0095 0.4987; 0.4808 0.2428 0.2498; 0.4830 0.2393 0.7501; 0.5152 0.5086 0.0042; 0.5161 0.5037 0.5011; 0.4815 0.7402 0.2511; 0.4824 0.7404 0.7542; 0.7343 0.0096 0.2485; 0.7337 0.0092 0.7483; 0.7671 0.2398 0.0008; 0.7683 0.2403 0.4995; 0.7375 0.5122 0.2527; 0.7332 0.5044 0.7533; 0.7657 0.7390 0.0006; 0.7567 0.7335 0.5060", "O": "0.1315 0.1404 0.1241; 0.1198 0.1328 0.3761; 0.1330 0.1406 0.6214; 0.1201 0.1505 0.8742; 0.0665 0.4077 0.1783; 0.1799 0.4101 0.4295; 0.0658 0.4078 0.6810; 0.1833 0.4108 0.9319; 0.1312 0.6433 0.1155; 0.1329 0.6410 0.6328; 0.1168 0.6453 0.8751; 0.0637 0.9177 0.6979; 0.1877 0.9157 0.9340; 0.3816 0.1039 0.1251; 0.3634 0.0997 0.3749; 0.3840 0.1023 0.6238; 0.3693 0.1053 0.8763; 0.3159 0.3420 0.1833; 0.4354 0.3326 0.4344; 0.3149 0.3358 0.6805; 0.4340 0.3396 0.9319; 0.3817 0.6074 0.1271; 0.3732 0.5957 0.3791; 0.3833 0.6016 0.6287; 0.3667 0.6040 0.8774; 0.3114 0.8384 0.1832; 0.4256 0.8431 0.4287; 0.3153 0.8392 0.6869; 0.4354 0.8392 0.9330; 0.6317 0.1455 0.1243; 0.6179 0.1445 0.3744; 0.6322 0.1442 0.6239; 0.6180 0.1449 0.8742; 0.5673 0.4120 0.1851; 0.6863 0.4128 0.4344; 0.5651 0.4089 0.6840; 0.6838 0.4103 0.9346; 0.6332 0.6468 0.1287; 0.6132 0.6454 0.3784; 0.6309 0.6419 0.6285; 0.6163 0.6439 0.8777; 0.5658 0.9099 0.1818; 0.6909 0.9076 0.4297; 0.5683 0.9062 0.6766; 0.6843 0.9089 0.9283; 0.8841 0.1051 0.1251; 0.8693 0.0977 0.3774; 0.8811 0.1048 0.6249; 0.8662 0.1025 0.8745; 0.8157 0.3376 0.1839; 0.9330 0.3413 0.4280; 0.8146 0.3368 0.6814; 0.9321 0.3377 0.9288; 0.8806 0.6004 0.1227; 0.8641 0.6230 0.3768; 0.8794 0.6029 0.6264; 0.8661 0.6050 0.8734; 0.8205 0.8436 0.1802; 0.8220 0.8435 0.6712; 0.9363 0.8337 0.9369", "C": "0.1175 0.6791 0.3776; 0.0792 0.8186 0.4171"}}, "notes_on_the_results": {"doubts": ["The cell that is listed as tetragonal is so only on average. It has distorted with the cell's own period, and only 50% of the Hf and Zr that could have eight bonds keep them. An undistorted tetragonal phase would lie higher.", "In LDA, the Pbcn phase relaxed to a structure nearer to the tetragonal phase. It ended 0.27 Å rms from the pure tetragonal phase, with 2 atoms over 0.7 Å from its sites, and 19% of the way to the antipolar phase."]}, "run_times": ["one phase's search with PET-MAD, and its r²SCAN+rVV10 relaxations in our DFT code, 10 runs (94 atoms): 1,020 to 8,150 s each on 8 vCPUs (AMD EPYC, AMD EPYC 9755, Intel Xeon).", "tighter r²SCAN+rVV10 relaxations of the phases in our DFT code, 5 runs (94 atoms): 80 to 113 s each on 8 vCPUs (AMD EPYC 9755, Intel Xeon 6975P-C).", "r²SCAN+rVV10 single points in our DFT code, with a search for lower electronic states and Bader charges (94 atoms): 3,133 s on 8 vCPUs (AMD EPYC 9755).", "the phases, bands and saddle relaxed again in r²SCAN, in our DFT code, with steps from PET-MAD (94 atoms): 2,757 s on 8 vCPUs (AMD EPYC 9755).", "tighter r²SCAN relaxations of the phases in our DFT code (94 atoms): 510 s on 8 vCPUs (AMD EPYC 9755).", "r²SCAN single points in our DFT code, with a search for lower electronic states (94 atoms): 674 s on 8 vCPUs (AMD EPYC 9755).", "the phases, bands and saddle relaxed again in PBEsol, in our DFT code, with steps from PET-MAD (94 atoms): 1,793 s on 8 vCPUs (AMD EPYC 9755).", "tighter PBEsol relaxations of the phases in our DFT code (94 atoms): 297 s on 8 vCPUs (AMD EPYC 9755).", "PBEsol single points in our DFT code, with a search for lower electronic states (94 atoms): 246 s on 8 vCPUs (AMD EPYC 9755).", "the phases, bands and saddle relaxed again in LDA, in our DFT code, with steps from PET-MAD (94 atoms): 3,075 s on 8 vCPUs (AMD EPYC 9755).", "tighter LDA relaxations of the phases in our DFT code (94 atoms): 226 s on 8 vCPUs (AMD EPYC 9755).", "LDA single points in our DFT code, with a search for lower electronic states (94 atoms): 398 s on 8 vCPUs (AMD EPYC 9755).", "HSE06 single points in our DFT code, with a search for lower electronic states (94 atoms): 185 s on one H100.", "r²SCAN+rVV10 single points in our DFT code, with a search for lower electronic states (94 atoms): 1,309 s on 8 vCPUs (AMD EPYC 9755)."]}